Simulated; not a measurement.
{"step": "chd* → cyclo[CH2CHCHCHCHCH]* + H*", "covered_by": "PF3*, 4 in the cell, or 3.6 a nm²", "abbreviations": {"chd": "1,3-cyclohexadiene, C6H8"}, "face": "Mo(110)", "about": "Part of a network of reactions for the thermal atomic layer deposition of Mo on itself. The slab was cut from the crystal at rev-vdW-DF2's lattice (a = 3.149 Å), and is 6.7 Å thick, with its lowest 50% of atoms held. In rev-vdW-DF2's tests of this slab with Cl, CO and an adatom, a finer k-mesh than the energies' moved an energy of adsorption by up to 0.03 eV (1.5%), a wider cell (where the site was the same) by 0.02 eV (0.8%), and more held layers by 0.02 eV (0.9%), where the percentages are of those energies' mean size. ", "method": "Plane-wave PAW DFT in our DFT code. rev-vdW-DF2 made the structures and vibrations, from starts that learned potentials proposed, and r²SCAN+rVV10, optB88-vdW and RPBE are single points on those structures. optB88-vdW is close kin to rev-vdW-DF2, so their agreement shows little. RPBE has no dispersion, so it binds large fragments too weakly, to the slab and to each other. A star marks what is adsorbed. Energies are electronic, with no zero-point energy unless they say so. PET-MAD ran with D3 dispersion. The slab is Mo64, with its lowest 32 atoms held, in a cell of 1.12 nm² by 25 Å, with a dipole correction. Its k-mesh is 2×2 shifted for structures and 3×3 for energies, which are extrapolated from a Gaussian smearing of 0.2 eV. Each energy had a search for lower electronic states. rev-vdW-DF2's also tested for a magnet, and the other methods have spin only where it found one. In a bond or a structure the slab's atoms are marked (s) and the layer's (l), and z is from the slab's highest atom under the layer alone. Atoms count as bonded within 1.22 times the sum of their covalent radii plus 0.1 Å, and hollows of different stacking aren't told apart. Wavenumbers are with the slab held still, so by the reduced mass the stretch of a bond to one of its atoms is too low, by up to about half where that atom is much the lighter. The layer is held still too, so the stretch of a heavy atom's bond to one of its light atoms can be several times too low. The layer's copies are spectators, and whatever the equation names is added to them. Every structure has that same count, which stay whole on the slab but are arranged anew, and its energy is taken against the layer alone, as its own search arranged it, which needn't be the lowest way. What is added can squeeze the spectators into the rest of a small cell, which can cost more than on a wide face at this coverage. Only a metal atom that is added, bare or in a complex, may bond to spectators, and not if one of its ligands is their like. Any other bond to one counts as another species, and so as another step. Whether such a layer would form, or last at a process's temperature, isn't tested here. Each reactant and product is at its lowest found, in a cell of its own with the whole layer.", "the_layer_alone_in_rev-vdW-DF2": {"copies_by_their_bonds": {"P to 2 Mo": 4}}, "search": "The learned potential PET-MAD began 18 scans and 40 guesses with the bonds half made, tried tops in 64 further arrangements of the spectators, and refined the lowest. DFT tried 3 of its lowest paths, and a lower one may exist. Moves between sites, of the spectators too, are taken to be faster than the step.", "known_errors": ["Against 15 barriers of small molecules on Ru, Rh, Ir and NiAl, derived from measurements (three are those of functionals that match molecular beams, one of them RPBE), the mean absolute error was 0.41 eV (46% of the mean size) in rev-vdW-DF2, 0.50 (55%) in r²SCAN+rVV10, 0.35 (39%) in optB88-vdW and 0.16 (18%) in RPBE. On average rev-vdW-DF2 put the 7 from the gas 0.56 eV (77%) too low, the 5 splittings on the surface 0.29 eV (31%) too low and the 3 recombinations 0.28 eV (22%) too high. In rev-vdW-DF2, 29 differences between them of over 0.2 eV (0.87 on average) were 58% off, and 86% had the right sign. So rev-vdW-DF2 missed our pass mark (0.2 eV and 25%, with differences under 50% off and 85% right in sign). RPBE met it. Trends between faces are barely tested. No measured case had a halogen, a precursor or a large ligand, or was on Mo or a silicide.", "That check is of clean faces. Among spectators only two values were checked, water's binding among O on Ru and CO's barrier to burning among O on Rh (with 0.44 of a layer, against the measured 0.5), and the mean absolute error was 0.18 eV (20% of the mean size) in rev-vdW-DF2, 0.33 (37%) in r²SCAN+rVV10, 0.18 (21%) in optB88-vdW and 0.27 (30%) in RPBE. These are too few for a pass.", "A lower arrangement may exist. A fragment that is no step's reactant has seldom had such a start.", "Of 161 random states and tops on covered faces, a search twice as long from another seed found one lower by over 0.1 eV for 29 (18%), by 1.12 eV at most, and only a higher one for 25. It found one for 1 of the 2 that had none.", "In 14 random cases with no spin in the narrower cells, VASP's r²SCAN+rVV10 gave the saddles' heights over their two ends within 0.008 eV of this program's on average (1.0% of their mean size), and 0.04 eV at worst."], "outcome": "The top is a saddle that was converged on DFT's forces, with a negative curvature along its mode. DFT relaxations from its two sides gave the structures before and after it. Those could stop at 0.05 eV/Å, so either may be a shelf and no true minimum.", "top_above_the_reactants_eV": {"covered": {"rev-vdW-DF2": 0.2, "r²SCAN+rVV10": 0.15, "optB88-vdW": 0.23, "RPBE": 0.45, "range": "0.30 eV, 117% of their mean size (0.08 eV without RPBE)"}, "clean": {"rev-vdW-DF2": 0.24, "r²SCAN+rVV10": 0.27, "optB88-vdW": 0.27, "RPBE": 0.29}}, "top_above_the_free_molecule_eV": {"covered": {"rev-vdW-DF2": -2.49, "r²SCAN+rVV10": -2.86, "optB88-vdW": -2.35, "RPBE": -0.15, "range": "2.71 eV, 138% of their mean size (0.51 eV without RPBE)", "signs": "agree"}, "clean": {"rev-vdW-DF2": -2.43, "r²SCAN+rVV10": -2.77, "optB88-vdW": -2.18, "RPBE": -0.71}}, "rise_of_the_top_from_the_clean_face_eV": {"rev-vdW-DF2": -0.05, "r²SCAN+rVV10": -0.09, "optB88-vdW": -0.17, "RPBE": 0.56, "range": "0.73 eV, 336% of their mean size (0.12 eV without RPBE)", "signs": "differ, but only by RPBE's"}, "rates": {"about": "By transition-state theory, at kT/h over the highest in free energy of the top and the two sides, with no tunnelling, diffusion or count of equivalent paths. Where two fragments meet, a constant is per site, and is to be multiplied by both coverages. The adsorbate's atoms vibrate harmonically on a rigid slab, with imaginary modes and those under 50 cm⁻¹ raised to that, which understates the entropy of what is loosely bound. They leave out the layer's own vibrations and the entropy of its arrangements. The products apart have no energy here, so no rise to them is counted.", "°C": [200, 300, 400], "forward": {"rev-vdW-DF2_zero_point_change_to_the_top_eV": -0.11, "rev-vdW-DF2_prefactor_over_the_top_at_300_°C_per_s": "1.6e+13", "log10_rate_constant_per_s": {"rev-vdW-DF2": [12.2, 12.5, 12.7], "r²SCAN+rVV10": [12.7, 12.9, 13.0], "optB88-vdW": [11.9, 12.2, 12.4], "RPBE": [9.6, 10.3, 10.8], "range": [3.1, 2.6, 2.2], "range_without_RPBE": [0.8, 0.7, 0.6]}}, "from_the_gas": {"about": "Of an ideal gas that is trapped at every collision, and then either leaves or takes this step, on 15 sites a nm². It assumes a free way to where the path begins, which may be a ready hole in the layer, so the real chance may be orders of magnitude lower.", "collisions_per_site_and_s_at_10_Pa": [9000.0, 8200.0, 7600.0], "log10_chance_per_collision_if_the_way_in_is_free": {"rev-vdW-DF2": [0.0, 0.0, 0.0], "r²SCAN+rVV10": [0.0, 0.0, 0.0], "optB88-vdW": [0.0, 0.0, 0.0], "RPBE": [-2.5, -2.9, -3.2], "range": [2.5, 2.9, 3.2], "range_without_RPBE": [0.0, 0.0, 0.0]}}}, "in_rev-vdW-DF2": {"apart": {"chd*": "C to 1 Mo (×2); C to 2 Mo (×2); C to 3 Mo; H to 1 Mo (×2)", "H*": "H to 3 Mo"}, "along_the_path": {"before": {"eV_against_the_top_on_the_structures_mesh": -0.11, "parting_C10–H12_Å": 1.19, "bonded": "C to 1 Mo (×3); C to 2 Mo (×2); H to 1 Mo"}, "top": {"eV_against_the_top_on_the_structures_mesh": 0.0, "parting_C10–H12_Å": 1.48, "bonded": "C to 1 Mo (×3); C to 2 Mo (×2); H to 2 Mo"}, "after": {"eV_against_the_top_on_the_structures_mesh": -0.36, "parting_C10–H12_Å": 2.26, "bonded": "C to 1 Mo (×3); C to 2 Mo (×2); H to 3 Mo"}}, "at_the_top": {"bonds_to_the_slab_Å": {"C1–Mo(s)": [2.18], "C3–Mo(s)": [2.53, 2.58], "C5–Mo(s)": [2.24], "C10–Mo(s)": [2.35], "H12–Mo(s)": [1.82, 2.15], "C13–Mo(s)": [2.43, 2.6]}, "own_bonds_Å": {"C1–C3": 1.44, "C3–C5": 1.45, "C5–C7": 1.52, "C7–C10": 1.52, "C1–C13": 1.46, "C10–C13": 1.47}, "bader_charge_e": -0.74, "bader_charges_e": {"C1": -0.2, "C3": -0.19, "C5": -0.22, "C7": 0.05, "C10": -0.13, "C13": -0.23}, "work_function_eV": {"the_layer_alone": 5.43, "with_it": 5.09}, "wavenumbers_cm-1": "813i 107 128 169 174 238 284 400 473 502 524 560 601 702 751 809 831 881 903 918 938 992 1057 1094 1117 1126 1161 1229 1273 1313 1327 1337 1358 1424 1678 2845 2871 2985 3006 3026 3058 3084", "to_the_nearest_spectators_Å": ["H14–F(l) 2.34", "H8–F(l) 2.35", "H12–P(l) 2.73"], "structure_Å": "C1 0.00 0.00 2.23; H2 0.80 -0.57 2.72; C3 0.09 1.44 2.17; H4 1.05 1.88 2.48; C5 -1.10 2.27 2.22; H6 -0.92 3.26 2.65; C7 -2.35 1.61 2.78; H8 -3.25 2.20 2.54; H9 -2.29 1.64 3.89; C10 -2.53 0.17 2.36; H11 -3.23 -0.38 3.00; H12 -3.66 0.22 1.40; C13 -1.32 -0.62 2.08; H14 -1.37 -1.67 2.39; Mo(s) 0.21 -0.04 0.06; Mo(s) -0.72 2.49 0.02; Mo(s) -2.51 -0.11 0.02; Mo(s) -5.27 -0.14 0.02; F(l) -1.05 -3.83 3.22; F(l) -5.19 3.29 3.31; P(l) -6.23 -0.36 2.11"}}, "doubts": ["The barrier to getting through the layer from the gas has no estimate here, and may be what limits this step."], "run_times": ["a search for a fragment's layers with the learned potential PET-MAD (100 atoms): 1,724 s on 16 vCPUs (AMD EPYC).", "anneals by molecular dynamics, and relaxations with a learned potential, and not DFT (80 atoms): 136 s on one shared H100.", "relaxations with a learned potential, and not DFT (80 atoms): 2 s on one shared H100.", "rev-vdW-DF2 relaxation of a slab in our DFT code, 4 runs (80 atoms): 126 to 213 s each on 16 vCPUs (AMD EPYC).", "rev-vdW-DF2 single point on a slab in our DFT code, with a search for lower electronic states, 4 runs (80 to 94 atoms): 33 to 478 s each on 16 vCPUs (AMD EPYC, Intel Xeon).", "a search for a fragment's poses with the learned potential PET-MAD (78 atoms): 209 s on 16 vCPUs (AMD EPYC).", "a search for a step's saddles with the learned potential PET-MAD, 2 runs (78 to 94 atoms): 297 to 937 s each on 16 vCPUs (AMD EPYC, Intel Xeon).", "a search for a fragment's poses among spectators with the learned potential PET-MAD (94 atoms): 458 s on 16 vCPUs (AMD EPYC).", "rev-vdW-DF2 search for a saddle and its ends in our DFT code, with the learned potential PET-MAD choosing the steps (94 atoms): 646 s on 16 vCPUs (AMD EPYC).", "r²SCAN+rVV10 single point on a slab in our DFT code, with a search for lower electronic states, 2 runs (80 to 94 atoms): 241 to 284 s each on 16 vCPUs (AMD EPYC).", "optB88-vdW single point on a slab in our DFT code, with a search for lower electronic states, 2 runs (80 to 94 atoms): 75 s each on 16 vCPUs (AMD EPYC).", "RPBE single point on a slab in our DFT code, with a search for lower electronic states, 2 runs (80 to 94 atoms): 49 to 65 s each on 16 vCPUs (AMD EPYC).", "rev-vdW-DF2 force constants of an adsorbate by finite differences in our DFT code, 3 runs (94 atoms): 660 to 1,155 s each on 16 vCPUs (Intel Xeon)."]}